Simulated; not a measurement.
{"formula": "Rb2CaPbCl6", "space_group": "P2_1/c", "property": "relaxed structure and formation energy", "method": {"name": "r²SCAN+rVV10", "program": "dft"}, "notes": ["A learned potential took the relaxation's first steps, and DFT finished it. No distortion of lower symmetry was looked for, except any that an order of spins or orbitals brings, so the crystal may be unstable against one.", "The values with spin–orbit coupling rest on a further run, with no atom moved. All the others leave it out. In our tests on four compounds of Pb, formation energies lay 0.12 eV per atom below measured enthalpies on average without the coupling, and 0.03 below with it.", "The hull is built from a list of measured and predicted phases of these elements, in the same method. Most of those were relaxed by a learned potential and then loosely by DFT, which in a few left the potential's cell as it was.", "Without spin–orbit coupling, which lowers free atoms of Tl, Pb, Bi and Po, the cohesive energy is too high.", "A label such as Cl1 counts that element's sites, in the structure's order.", "The formation energy is relative to bcc Rb, fcc Ca, fcc Pb and Cl₂ molecules.", "Our list of phases has no other structure of this formula, so none was compared.", "Without spin–orbit coupling, the gap in r²SCAN+rVV10 of a halide of Tl or Pb is typically about 10% too narrow.", "With spin–orbit coupling a gap in r²SCAN+rVV10 is usually too narrow, so it needn't be nearer the real one than the gap without."], "structure": {"cell": {"a": 7.372, "b": 7.817, "c": 13.03, "beta": 124.51}, "sites": [["Rb", "4e", 0.2252, 0.0732, 0.7495], ["Ca", "2a", 0, 0, 0], ["Pb", "2d", 0.5, 0, 0.5], ["Cl", "4e", 0.1352, 0.2046, 0.4513], ["Cl", "4e", 0.2542, 0.6901, 0.4526], ["Cl", "4e", 0.3377, 0.0227, 0.2428]], "relaxed_in": "r²SCAN+rVV10", "before_relaxation": {"source": "a calculated one from the Alexandria database", "space_group": "P2_1/c", "cell": {"a": 7.614, "b": 7.899, "c": 13.305, "beta": 124.85}, "sites": [["Rb", "4e", 0.2307, 0.0615, 0.7496], ["Ca", "2a", 0, 0, 0], ["Pb", "2d", 0.5, 0, 0.5], ["Cl", "4e", 0.146, 0.2119, 0.4514], ["Cl", "4e", 0.2439, 0.6981, 0.453], ["Cl", "4e", 0.3347, 0.0259, 0.2427]]}}, "values": {"formation_energy_eV_per_atom": -2.214, "energy_above_hull_meV_per_atom": 18, "cohesive_energy_eV_per_atom": 3.7, "band_gap_eV": 4.83, "gap_is_direct": false, "least_direct_gap_eV": 4.89, "density_g_per_cm3": 3.39, "volume_Å3_per_atom": 30.94, "magnetic_order": "none", "formation_energy_with_spin_orbit_eV_per_atom": -2.182, "band_gap_with_spin_orbit_eV": 3.94, "least_direct_gap_with_spin_orbit_eV": 4.0, "dimensions_of_bonding": 3, "is_polar": false, "nearest_neighbours_Å": {"Ca–Cl": 2.7, "Pb–Cl": 2.86, "Rb–Cl": 3.25}, "neighbours": {"Rb": "8 Cl at 3.25 to 3.71 Å [1 more Cl at 4.27 Å]", "Ca": "6 Cl (2 at 2.70, 2 at 2.72 and 2 at 2.73 Å) [CaCl₆ octahedron]", "Pb": "6 Cl (2 at 2.86, 2 at 2.87 and 2 at 2.88 Å) [PbCl₆ octahedron]", "Cl1": "1 Ca at 2.73 Å, 1 Pb at 2.87 Å and 3 Rb (1 at 3.28, 1 at 3.51 and 1 at 3.70 Å)", "Cl2": "1 Ca at 2.72 Å, 1 Pb at 2.88 Å and 3 Rb (1 at 3.26, 1 at 3.51 and 1 at 3.71 Å)", "Cl3": "1 Ca at 2.70 Å, 1 Pb at 2.86 Å and 2 Rb at 3.25 and 3.28 Å"}, "lowest_mixture_of_other_formulas": [{"formula": "RbCaCl3", "space_group": "Pnma", "share_of_atoms": 0.5, "formation_energy_eV_per_atom": -2.646, "structure_is_from": "Alexandria"}, {"formula": "RbPb2Cl5", "space_group": "P2_1/c", "share_of_atoms": 0.32, "formation_energy_eV_per_atom": -1.698, "structure_is_by_analogy": true}, {"formula": "Rb3PbCl5", "space_group": "Pnma", "share_of_atoms": 0.18, "formation_energy_eV_per_atom": -2.031, "structure_is_from": "the Materials Project"}], "energy_above_that_mixture_meV_per_atom": 18}, "notes_on_the_results": {"notes": ["Through its 6 Cl, Ca shares corners with 6 Pb. Through its 6 Cl, Pb shares corners with 6 Ca. That count leaves out Rb.", "No moments survive from a start with parallel spins.", "The band gap is indirect, from the zone-boundary point k = (0, 0.5, 0.5) to the zone-boundary point k = (0.5, 0, −1). The least direct gap lies at the zone-boundary point k = (0.5, 0, −1). Here k is in the reciprocal axes of the conventional cell."], "on_the_method": {"known_error": "On compounds with a large volume per atom in our tests, it missed measured formation enthalpies by 0.06 eV per atom and volumes by 1.7% on average. Its competing phases and elements may have used any of our builds. Put on one zero, their energies agreed within 0.13 meV per atom in nine of ten, but about one magnetic run in fifty ended in another state."}}, "run_times": {"relaxation_and_ground_state": ["The learned potential PET-MAD, first guess at the structure, which DFT may not use (20 atoms): 13 s on 4 vCPUs (AMD EPYC).", "r²SCAN+rVV10 single point, 2 runs (20 atoms): 7 s (72 k-points) and 12 s (18 k-points, spin-polarised) on 16 vCPUs.", "r²SCAN+rVV10 single point (20 atoms, 12 k-points): 19 s on 4 vCPUs (Intel Xeon).", "r²SCAN+rVV10 relaxation (20 atoms, 18 k-points, 5 steps): 7 s on 16 vCPUs (AMD EPYC).", "r²SCAN+rVV10 single point with band energies, 2 runs (20 atoms, 18 k-points): 16 s (bands at 47 k-points) and 38 s (bands at 55 k-points) on 16 vCPUs (Intel Xeon).", "r²SCAN+rVV10+SOC single point with band energies, 2 runs (20 atoms, 12 k-points): 35 s (with a search for the band edges over many further k-points) and 38 s (bands at 11 k-points) on 16 vCPUs (Intel Xeon).", "Together these used 43 vCPU-minutes."]}}